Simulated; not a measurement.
{"formula": "Ti4SnC2S", "space_group": "P-6m2", "property": "plasma frequency and Fermi velocity", "method": {"name": "r²SCAN", "program": "The DFT code and BoltzTraP2 26.3.1", "known_error": "In our tests on 28 metals, its plasma frequencies missed the measured ones by 13% in the median and were mostly too high, most of all in the magnets Fe and FeSn, at 1.7 and 2.6 times the measured."}, "notes": ["BoltzTraP2 interpolated the bands from 192 irreducible k-points. The sums over the Fermi surface are at 300 K, without spin–orbit coupling. The plasma frequency is Drude's, unscreened. All electrons are taken to have one mean free path λ, which isn't calculated. Correlations that make electrons heavier are left out."], "values": {"plasma_frequency_eV": 3.17, "rms_fermi_velocity_1e5_m_per_s": 3.41, "resistivity_times_mean_free_path_1e-16_ohm_m2": 18.5, "lowest_plasma_frequency_eV": 2.46, "highest_plasma_frequency_eV": 3.47, "resistivity_times_mean_free_path_along_best_axis_1e-16_ohm_m2": 15.4, "resistivity_times_mean_free_path_along_worst_axis_1e-16_ohm_m2": 30.6}, "structure": {"cell": {"a": 3.179, "c": 12.49}, "sites": [["Ti", "2g", 0, 0, 0.3647], ["Ti", "2h", "1/3", "2/3", 0.1857], ["Sn", "1a", 0, 0, 0], ["C", "2i", "2/3", "1/3", 0.273], ["S", "1d", "1/3", "2/3", 0.5]], "relaxed_in": "r²SCAN", "starting_structure": "a calculated one from the Open Quantum Materials Database"}, "ground_state": {"method": "r²SCAN", "program": "dft", "energy_above_hull_meV_per_atom": 0, "magnetic_order": "none"}, "notes_on_the_results": {"notes": ["The plasma frequency is 3.47 eV in the ab plane and 2.46 along c, with a root mean square of 3.17. On their own k-mesh, these sums have 0.45 states per eV and atom at the Fermi level.", "The resistivity times λ is 15.4 × 10⁻¹⁶ Ω m² in the ab plane and 30.6 along c, with a harmonic mean of 18.5."]}, "run_times": {"this_property": ["r²SCAN single point with band energies, 2 runs (8 atoms, 576 k-points): 18 s (bands at 81 k-points) and 23 s (bands at 192 k-points) on 4 vCPUs (AMD EPYC).", "r²SCAN single point with band energies (8 atoms, 576 k-points, bands at 320 k-points): 16 s on 16 vCPUs (AMD EPYC).", "BoltzTraP2, band interpolation and Boltzmann transport, 2 runs (8 atoms, 6 bands): 4 s (192 irreducible k-points) and 5 s (81 irreducible k-points) on 4 vCPUs (Intel Xeon).", "Together these used 7.6 vCPU-minutes."]}}